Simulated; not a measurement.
{"material": "amorphous Si₆₇H₂₃N₁₀ at 2.330 g/cm³", "family": "covalent amorphous films", "design": {"base": "Si", "second": "N", "second_percent": 10, "third": "H", "third_percent": 23, "fourth": null, "fourth_percent": 0, "packing": 101}, "nominal_atomic_percent": {"H": 23.0, "N": 10.0, "Si": 67.0}, "method": "One cell of this glass, which learned potentials quenched from the melt and DFT then relaxed. One cell's values scatter about the glass's. Springs hindered gas molecules from forming while it was hot, and where there is Si they also hinder any O from bonding to C or H. The density is an input. So fast a quench leaves far more dangling bonds than a real film has, and the composition may really crystallise or unmix. VASP then calculated the cells in r²SCAN+rVV10 at one k-point, without spin. A learned potential proposes how the ions follow a strain or a field, and directions in which it slides are pinned. That can leave one cell's modulus a fifth too high. The moduli are Voigt's averages, an upper bound. Neighbours are counted within 0.4 Å of the sum of their covalent radii but not across four-membered rings, and their means are over the atoms other than hydrogen. The mean bond length averages each kind of bond's median, and leaves out bonds to hydrogen. The formation energy is from the elements' crystals and molecules, with no correction. The electrons' responses are plain r²SCAN's. The spectrum is of independent electrons on a finer mesh, with the empty bands raised by HSE06's shift. The index is at 633 nm, from ε∞ in a finite field, with that spectrum's dispersion.", "check_against_measurements": {"summary": "Against measurements on deposited films, at their measured densities, this method's mean error, and its root-mean-square error in a change, were: Young's modulus 15% high and 31% (9 cases, and 4 with no value); index 31% high and 76% (10 cases, and 7 with no value); dielectric constant κ 4% low and 23% (13 cases, and 1 with no value). Over amorphous materials of all sorts, they were 1% high and 2% for 50 bond lengths, and 1% high and 13% for 53 coordination numbers. The index did no better than predicting no change. No formation energy or thermal conductivity was compared.", "properties": {"Young's modulus": {"bar": "missed, with an error in a change of 31%, against a bar of 22% and 143% for predicting no change", "least_change_taken_as_resolved": "37%"}, "dielectric constant κ": {"bar": "missed, with an error in a change of 23%, against a bar of 15% and 40% for predicting no change", "least_change_taken_as_resolved": "27%"}, "mean bond length": {"bar": "missed, with an error in a change of 2.7% among films, against a bar of 2% and 22% for predicting no change", "least_change_taken_as_resolved": "4%"}, "mean coordination number": {"bar": "missed, with an error in a change of 13% (15% among films), against a bar of 10% and 69% for predicting no change", "least_change_taken_as_resolved": "17%"}}, "failed": {"refractive index": "an error in a change of 76%, against a bar of 3.5% and 18% for predicting no change"}}, "atoms_in_the_cell": {"H": 28, "N": 12, "Si": 81}, "density_g_per_cm3": 2.33, "youngs_modulus_gpa": 99.184, "mean_coordination": 3.892, "mean_bond_length_angstrom": 2.222, "formation_energy_ev_per_atom": 0.058, "pressure_gpa": 3.518, "bulk_modulus_gpa": 74.925, "shear_modulus_gpa": 38.763, "hse06_gap_between_levels_at_gamma_ev": 0.313, "failures": ["It gave no response to a field. Its gap in r²SCAN is under 0.25 eV, which is too narrow for a finite field."], "structure_from_the_learned_potential": {"cubic_cell_side_angstrom": 12.076, "positions_angstrom": {"H": [[5.841, 4.352, 4.109], [9.195, 5.369, 6.861], [6.467, 11.952, 6.235], [11.041, 3.641, 5.793], [5.563, 10.393, 7.863], [6.397, 7.812, 11.077], [6.707, 1.965, 7.513], [4.679, 8.094, 8.97], [9.794, 2.356, 9.456], [5.769, 10.986, 0.277], [9.26, 2.549, 3.89], [3.01, 4.399, 11.099], [3.48, 6.924, 7.771], [4.185, 8.209, 6.762], [5.549, 3.25, 8.826], [6.038, 3.403, 6.383], [8.269, 2.982, 1.571], [7.543, 10.972, 3.899], [1.871, 6.782, 2.778], [7.664, 3.78, 9.231], [2.761, 6.46, 9.971], [8.051, 3.416, 5.708], [4.326, 0.49, 0.723], [8.252, 8.713, 3.722], [3.783, 11.333, 8.731], [9.757, 6.707, 10.901], [9.181, 10.955, 4.841], [4.611, 9.504, 10.641]], "N": [[9.238, 7.814, 8.606], [5.925, 4.394, 6.594], [7.94, 5.591, 4.642], [8.082, 10.154, 7.17], [9.117, 7.87, 5.882], [3.468, 4.456, 8.329], [5.322, 6.686, 5.089], [5.929, 5.783, 9.027], [6.708, 7.825, 7.341], [10.746, 6.311, 4.874], [5.827, 9.594, 5.432], [6.935, 8.067, 10.243]], "Si": [[7.792, 9.531, 10.714], [11.29, 9.205, 3.362], [10.791, 11.974, 11.096], [11.676, 6.756, 1.704], [12.019, 3.72, 10.49], [12.062, 8.355, 10.817], [6.86, 11.684, 2.786], [3.107, 1.564, 6.688], [3.781, 6.408, 4.289], [7.934, 8.011, 2.458], [1.679, 11.76, 2.167], [4.557, 10.518, 4.649], [6.298, 5.264, 5.15], [2.679, 5.983, 8.563], [6.471, 10.548, 6.703], [5.698, 8.044, 2.087], [1.097, 6.644, 12.013], [2.883, 2.839, 8.644], [9.666, 10.559, 9.723], [3.957, 4.856, 2.493], [10.515, 2.715, 8.185], [10.99, 8.891, 0.885], [5.397, 2.736, 11.887], [0.802, 0.196, 10.21], [6.307, 11.311, 11.007], [4.87, 6.305, 0.82], [5.486, 8.051, 6.113], [5.062, 10.233, 2.408], [0.704, 6.062, 7.417], [10.444, 0.362, 2.414], [2.625, 1.649, 3.304], [1.694, 1.22, 0.038], [6.009, 7.493, 8.894], [8.734, 9.452, 0.768], [11.746, 11.132, 1.019], [11.097, 4.953, 8.691], [1.846, 5.458, 5.362], [0.616, 2.125, 8.903], [8.575, 11.816, 1.264], [11.597, 0.535, 5.71], [10.725, 8.679, 8.926], [2.465, 10.156, 5.498], [8.331, 8.442, 7.271], [3.582, 1.85, 10.686], [5.196, 4.507, 8.152], [4.715, 0.103, 9.535], [9.203, 6.156, 5.617], [6.412, 4.865, 11.837], [9.611, 1.143, 6.693], [10.552, 11.164, 4.312], [8.322, 5.736, 2.921], [10.35, 3.34, 12.074], [11.887, 2.705, 4.987], [2.845, 7.949, 2.794], [2.058, 3.066, 5.225], [10.754, 8.05, 5.281], [9.348, 6.334, 9.509], [7.062, 1.44, 10.827], [6.707, 0.945, 8.592], [10.24, 4.929, 1.747], [4.371, 0.799, 4.85], [3.058, 7.704, 0.475], [0.072, 8.326, 7.148], [9.136, 1.402, 11.727], [1.721, 9.831, 7.672], [11.756, 1.97, 1.281], [3.352, 9.689, 11.401], [8.312, 2.164, 4.983], [2.052, 3.598, 1.934], [1.49, 11.948, 6.684], [1.697, 4.411, 11.803], [1.462, 9.696, 3.502], [0.032, 5.891, 3.897], [3.598, 11.298, 0.99], [1.525, 9.999, 10.012], [7.388, 5.137, 9.782], [8.576, 11.609, 8.016], [7.289, 4.104, 1.721], [6.285, 1.585, 3.842], [11.945, 3.718, 2.91], [5.343, 2.979, 2.204]]}}, "structure_relaxed_by_dft": {"cubic_cell_side_angstrom": 12.076, "positions_angstrom": {"H": [[5.839, 4.348, 4.091], [9.192, 5.343, 6.879], [6.509, 11.959, 6.187], [11.005, 3.67, 5.818], [5.548, 10.436, 7.845], [6.444, 7.712, 11.119], [6.723, 1.957, 7.483], [4.657, 8.083, 8.979], [9.745, 2.447, 9.471], [5.786, 11.014, 0.256], [9.249, 2.521, 3.883], [3.026, 4.371, 11.1], [3.572, 6.843, 7.703], [4.161, 8.204, 6.772], [5.559, 3.203, 8.814], [6.122, 3.38, 6.414], [8.255, 3.026, 1.526], [7.562, 11.008, 3.972], [1.797, 6.856, 2.82], [7.66, 3.757, 9.224], [2.852, 6.498, 9.948], [8.073, 3.447, 5.711], [4.363, 0.49, 0.715], [8.209, 8.736, 3.819], [3.773, 11.342, 8.671], [9.734, 6.678, 10.934], [9.126, 11.151, 4.851], [4.598, 9.442, 10.599]], "N": [[9.221, 7.802, 8.62], [5.92, 4.367, 6.585], [7.946, 5.593, 4.639], [8.066, 10.146, 7.184], [9.12, 7.858, 5.901], [3.462, 4.427, 8.358], [5.304, 6.665, 5.112], [5.927, 5.756, 9.013], [6.692, 7.818, 7.36], [10.737, 6.323, 4.84], [5.812, 9.58, 5.437], [6.925, 8.028, 10.265]], "Si": [[7.768, 9.499, 10.728], [11.158, 9.27, 3.356], [10.758, 11.924, 11.096], [11.686, 6.734, 1.646], [12.027, 3.758, 10.498], [12.054, 8.343, 10.745], [6.896, 11.707, 2.837], [3.101, 1.568, 6.716], [3.767, 6.433, 4.285], [8.06, 8.035, 2.523], [1.717, 11.721, 2.089], [4.534, 10.478, 4.63], [6.3, 5.247, 5.147], [2.723, 5.989, 8.553], [6.466, 10.559, 6.688], [5.86, 8.059, 1.999], [1.113, 6.666, 11.957], [2.845, 2.823, 8.684], [9.634, 10.528, 9.723], [4.013, 4.903, 2.488], [10.479, 2.748, 8.193], [10.991, 8.819, 0.827], [5.393, 2.693, 11.9], [0.736, 0.196, 10.196], [6.29, 11.287, 10.963], [4.874, 6.351, 0.789], [5.471, 8.041, 6.133], [5.138, 10.212, 2.423], [0.728, 6.121, 7.429], [10.617, 0.252, 2.371], [2.61, 1.643, 3.328], [1.621, 1.179, 0.039], [5.988, 7.469, 8.91], [8.761, 9.471, 0.773], [11.81, 10.978, 0.921], [11.106, 4.98, 8.679], [1.838, 5.46, 5.359], [0.569, 2.129, 8.909], [8.63, 11.829, 1.34], [11.571, 0.576, 5.768], [10.728, 8.672, 8.884], [2.428, 10.197, 5.469], [8.314, 8.431, 7.28], [3.559, 1.811, 10.723], [5.192, 4.47, 8.148], [4.696, 0.087, 9.51], [9.218, 6.145, 5.632], [6.346, 4.842, 11.809], [9.567, 1.166, 6.726], [10.531, 11.222, 4.367], [8.367, 5.732, 2.926], [10.298, 3.357, 12.023], [11.892, 2.737, 5.051], [2.8, 8.004, 2.82], [2.061, 3.082, 5.256], [10.733, 8.078, 5.257], [9.342, 6.33, 9.528], [7.069, 1.414, 10.819], [6.678, 0.959, 8.59], [10.284, 4.888, 1.752], [4.369, 0.745, 4.876], [3.048, 7.741, 0.491], [0.059, 8.371, 7.1], [9.127, 1.37, 11.747], [1.743, 9.841, 7.644], [11.722, 2.021, 1.271], [3.37, 9.698, 11.383], [8.301, 2.181, 4.995], [2.094, 3.662, 1.951], [1.457, 11.967, 6.699], [1.72, 4.46, 11.819], [1.361, 9.719, 3.515], [0.012, 5.875, 3.861], [3.704, 11.261, 0.993], [1.532, 10.015, 10.0], [7.383, 5.113, 9.783], [8.552, 11.609, 8.038], [7.28, 4.146, 1.703], [6.263, 1.606, 3.886], [11.993, 3.666, 2.944], [5.369, 2.99, 2.21]]}}, "run_times": ["melt and quenches on learned NEPs in LAMMPS, and an anneal on PET-MAD-S 1.6, 6 runs (116 to 121 atoms): 4,303 to 4,637 s each on 4 vCPUs (AMD EPYC).", "r²SCAN+rVV10 relaxation in VASP, 6 runs (116 to 121 atoms): 503 to 1,344 s each on 16 vCPUs (AMD EPYC).", "r²SCAN response to a field in VASP, with no result, 2 runs: 96 to 103 s each on 16 vCPUs (AMD EPYC, Intel Xeon).", "r²SCAN+rVV10 elastic constants in VASP, 6 runs (116 to 121 atoms): 843 to 1,782 s each on 16 vCPUs (AMD EPYC, Intel Xeon).", "HSE06 levels in VASP, 4 runs (116 to 121 atoms): 89 to 127 s each on 16 vCPUs (AMD EPYC).", "r²SCAN optical spectrum in VASP, 4 runs (116 to 121 atoms): 539 to 863 s each on 16 vCPUs (AMD EPYC).", "r²SCAN response to a field in VASP, 2 runs (121 atoms): 820 to 2,437 s each on 16 vCPUs (Intel Xeon).", "r²SCAN+rVV10 force constants in VASP, 2 runs (121 atoms): 542 to 817 s each on 16 vCPUs (AMD EPYC, Intel Xeon)."]}